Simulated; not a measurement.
{"formula": "LaRhPb", "space_group": "P-62m", "property": "plasma frequency and Fermi velocity", "method": {"name": "r²SCAN", "program": "The DFT code and BoltzTraP2 26.3.1", "known_error": "In our tests on 28 metals, its plasma frequencies missed the measured ones by 13% in the median and were mostly too high, most of all in the magnets Fe and FeSn, at 1.7 and 2.6 times the measured."}, "notes": ["BoltzTraP2 interpolated the bands from 228 irreducible k-points. The sums over the Fermi surface are at 300 K, without spin–orbit coupling. The plasma frequency is Drude's, unscreened. All electrons are taken to have one mean free path λ, which isn't calculated. Correlations that make electrons heavier are left out."], "values": {"plasma_frequency_eV": 2.78, "rms_fermi_velocity_1e5_m_per_s": 2.66, "resistivity_times_mean_free_path_1e-16_ohm_m2": 19.7, "lowest_plasma_frequency_eV": 2.65, "highest_plasma_frequency_eV": 3.02, "resistivity_times_mean_free_path_along_best_axis_1e-16_ohm_m2": 16.9, "resistivity_times_mean_free_path_along_worst_axis_1e-16_ohm_m2": 21.6}, "structure": {"cell": {"a": 7.698, "c": 4.21}, "sites": [["La", "3f", 0.4124, 0, 0], ["Rh", "1a", 0, 0, 0], ["Rh", "2d", "1/3", "2/3", 0.5], ["Pb", "3g", 0.7479, 0, 0.5]], "relaxed_in": "r²SCAN", "starting_structure": "a calculated one from the Open Quantum Materials Database"}, "ground_state": {"method": "r²SCAN", "program": "dft", "energy_above_hull_meV_per_atom": 0, "magnetic_order": "none"}, "notes_on_the_results": {"notes": ["The plasma frequency is 2.65 eV in the ab plane and 3.02 along c, with a root mean square of 2.78. On their own k-mesh, these sums have 1.00 states per eV and atom at the Fermi level.", "The resistivity times λ is 21.6 × 10⁻¹⁶ Ω m² in the ab plane and 16.9 along c, with a harmonic mean of 19.7."]}, "run_times": {"this_property": ["r²SCAN single point with band energies (9 atoms, 250 k-points, bands at 42 k-points): 34 s on 4 vCPUs (Intel Xeon).", "r²SCAN single point with band energies, 4 runs (9 atoms, 250 k-points): from 8 s (bands at 228 k-points) to 38 s (bands at 320 k-points) on 16 vCPUs, summing to 72 s.", "BoltzTraP2, band interpolation and Boltzmann transport, 3 runs (9 atoms, 6 bands): from 3 s (228 irreducible k-points) to 5 s (108 irreducible k-points) on 4 vCPUs (AMD EPYC), summing to 12 s.", "Together these used 22 vCPU-minutes."]}}